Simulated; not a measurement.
{"fragment": "SiH2I", "formula": "SiH2I", "covered_by": "CO*, 6 in the cell, or 6.2 a nm²", "face": "CsCl-type RuSi(110)", "about": "Part of a network of reactions for the thermal atomic layer deposition of RuSi on itself. The slab was cut from the crystal at rev-vdW-DF2's lattice (a = 2.931 Å), and is 6.3 Å thick, with its lowest 50% of atoms held and Ru and Si outermost. In rev-vdW-DF2 it had the lowest surface energy of 8 endings of 5 low-index faces that aren't polar, each in its smallest cell, at chemical potentials midway between those of the film's equilibria with its two neighbouring solids. In rev-vdW-DF2's tests of this slab with Cl, CO and an adatom, a finer k-mesh than the energies' moved an energy of adsorption by up to 0.03 eV (1.5%), a wider cell (where the site was the same) by 0.02 eV (1.1%), and more held layers by 0.04 eV (2.2%), where the percentages are of those energies' mean size. The film is taken to be this form of the crystal, though it may grow in another, or be amorphous.", "method": "Plane-wave PAW DFT in our DFT code. rev-vdW-DF2 made the structures and vibrations, from starts that learned potentials proposed, and r²SCAN+rVV10, optB88-vdW and RPBE are single points on those structures. optB88-vdW is close kin to rev-vdW-DF2, so their agreement shows little. RPBE has no dispersion, so it binds large fragments too weakly, to the slab and to each other. A star marks what is adsorbed. Energies are electronic, with no zero-point energy unless they say so. PET-MAD ran with D3 dispersion. The slab is Ru32Si32, with its lowest 32 atoms held, in a cell of 0.97 nm² by 22.5 Å, with a dipole correction. Its k-mesh is 2×2 shifted for structures and 3×3 for energies, which are extrapolated from a Gaussian smearing of 0.2 eV. Each energy had a search for lower electronic states. rev-vdW-DF2's also tested for a magnet, and the other methods have spin only where it found one. In a bond or a structure the slab's atoms are marked (s) and the layer's (l), and z is from the slab's highest atom under the layer alone. Atoms count as bonded within 1.22 times the sum of their covalent radii plus 0.1 Å, and hollows of different stacking aren't told apart. Wavenumbers are with the slab held still, so by the reduced mass the stretch of a bond to one of its atoms is too low, by up to about half where that atom is much the lighter. The layer is held still too, so the stretch of a heavy atom's bond to one of its light atoms can be several times too low. The layer's copies are spectators, and whatever the equation names is added to them. Every structure has that same count, which stay whole on the slab but are arranged anew, and its energy is taken against the layer alone, as its own search arranged it, which needn't be the lowest way. What is added can squeeze the spectators into the rest of a small cell, which can cost more than on a wide face at this coverage. Only a metal atom that is added, bare or in a complex, may bond to spectators, and not if one of its ligands is their like. Any other bond to one counts as another species, and so as another step. Whether such a layer would form, or last at a process's temperature, isn't tested here.", "the_layer_alone_in_rev-vdW-DF2": {"copies_by_their_bonds": {"C to 1 Ru": 6}}, "known_errors": ["Against 9 binding energies of H, O and small molecules on Ru, Rh and Ir, derived from measurements, the mean absolute error was 0.33 eV (29% of the mean size) in rev-vdW-DF2, 0.49 (43%) in r²SCAN+rVV10, 0.33 (29%) in optB88-vdW and 0.29 (25%) in RPBE. In rev-vdW-DF2, all of them were too strong. RPBE's error is mostly that of NH₃ and two alkanes, which it binds too weakly or not at all. In rev-vdW-DF2, 7 differences between them of over 0.2 eV (0.61 on average) were 25% off, and 100% had the right sign. So rev-vdW-DF2 missed our pass mark (0.2 eV and 25%, with differences under 50% off and 85% right in sign). Trends between faces are barely tested. No measured case had a halogen, a precursor or a large ligand, or was on Mo or a compound.", "That check is of clean faces. Among spectators only two values were checked, water's binding among O on Ru and CO's barrier to burning among O on Rh (with 0.44 of a layer, against the measured 0.5), and the mean absolute error was 0.18 eV (20% of the mean size) in rev-vdW-DF2, 0.33 (37%) in r²SCAN+rVV10, 0.18 (21%) in optB88-vdW and 0.27 (30%) in RPBE. These are too few for a pass.", "A lower arrangement may exist. A fragment that is no step's reactant has seldom had such a start.", "Of 161 random states and tops on covered faces, a search twice as long from another seed found one lower by over 0.1 eV for 29 (18%), by 1.12 eV at most, and only a higher one for 25. It found one for 1 of the 2 that had none.", "In 14 random cases with no spin in the narrower cells, VASP's r²SCAN+rVV10 gave the saddles' heights over their two ends within 0.008 eV of this program's on average (1.0% of their mean size), and 0.04 eV at worst."], "search": "The learned potential PET-MAD relaxed 56 starts, and then 32 changes to the lowest. Some were set aside, as it bonded to a spectator (2 starts). Another learned potential relaxed the lowest again. DFT relaxed 3 of the proposed structures.", "reaction": "SiH4(g) + HI(g) → SiH2I* + 1.5 H2(g)", "its_energy_eV": {"covered": {"rev-vdW-DF2": -1.91, "r²SCAN+rVV10": -2.16, "optB88-vdW": -1.83, "RPBE": -0.72, "range": "1.44 eV, 87% of their mean size (0.33 eV without RPBE)", "signs": "agree"}, "clean": {"rev-vdW-DF2": -2.31, "r²SCAN+rVV10": -2.42, "optB88-vdW": -2.26, "RPBE": -1.42}}, "rise_from_the_clean_face_eV": {"rev-vdW-DF2": 0.4, "r²SCAN+rVV10": 0.25, "optB88-vdW": 0.44, "RPBE": 0.7, "range": "0.45 eV, 101% of their mean size (0.19 eV without RPBE)", "signs": "agree"}, "in_rev-vdW-DF2": {"bonded": "Si to 2 Ru and 1 Si; H to 1 Ru", "bonded_on_the_clean_face": "Si to 1 Ru; I to 1 Ru", "bonds_to_the_slab_Å": {"Si1–Ru(s)": [2.39, 2.66], "Si1–Si(s)": [2.82], "H3–Ru(s)": [1.77]}, "own_bonds_Å": {"Si1–H2": 1.5, "Si1–H3": 1.67, "Si1–I4": 2.48}, "bader_charge_e": 0.08, "bader_charges_e": {"Si1": 1.64, "H2": -0.62, "H3": -0.49, "I4": -0.45}, "work_function_eV": {"the_layer_alone": 5.67, "with_it": 5.59}, "wavenumbers_cm-1": "29 39 79 183 252 376 422 644 750 1275 1435 2092", "to_the_nearest_spectators_Å": ["H3–C(l) 2.87", "H2–C(l) 3.29", "H2–C(l) 3.36"], "structure_Å": "Si1 0.00 0.00 1.90; H2 -1.10 0.65 2.69; H3 -0.77 -1.45 1.65; I4 1.53 -0.78 3.70; Si(s) -1.61 1.04 -0.17; Ru(s) 0.83 0.80 -0.19; Ru(s) -0.79 -1.52 -0.13; C(l) -2.40 -3.81 1.90; C(l) -4.25 1.14 1.87; C(l) -2.54 3.57 1.86"}, "run_times": ["a search for a fragment's layers with the learned potential PET-MAD (92 atoms): 1,372 s on 16 vCPUs (AMD EPYC).", "anneals by molecular dynamics, and relaxations with a learned potential, and not DFT (76 atoms): 104 s on one shared H100.", "relaxations with a learned potential, and not DFT, 2 runs (76 to 80 atoms): 1 to 2 s each on one shared H100.", "rev-vdW-DF2 relaxation of a slab in our DFT code, 8 runs (76 to 80 atoms): 65 to 155 s each on 16 vCPUs (AMD EPYC).", "rev-vdW-DF2 single point on a slab in our DFT code, with a search for lower electronic states, 4 runs (76 to 80 atoms): 23 to 244 s each on 16 vCPUs (AMD EPYC).", "a search for a fragment's poses with the learned potential PET-MAD (68 atoms): 140 s on 16 vCPUs (AMD EPYC).", "a search for a fragment's poses among spectators with the learned potential PET-MAD (80 atoms): 259 s on 16 vCPUs (AMD EPYC).", "r²SCAN+rVV10 single point on a slab in our DFT code, with a search for lower electronic states, 2 runs (76 to 80 atoms): 80 to 113 s each on 16 vCPUs (AMD EPYC).", "optB88-vdW single point on a slab in our DFT code, with a search for lower electronic states, 2 runs (76 to 80 atoms): 42 to 60 s each on 16 vCPUs (AMD EPYC).", "RPBE single point on a slab in our DFT code, with a search for lower electronic states, 2 runs (76 to 80 atoms): 30 to 31 s each on 16 vCPUs (AMD EPYC).", "rev-vdW-DF2 force constants of an adsorbate by finite differences in our DFT code (80 atoms): 276 s on 16 vCPUs (AMD EPYC)."]}